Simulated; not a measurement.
{"material": "amorphous Si₆₆B₂₅Zr₉ oxynitride with 17% N", "family": "silicate glasses and oxynitrides", "design": {"base": "Si", "second": "Zr", "second_percent": 9, "third": "B", "third_percent": 25, "fourth": null, "fourth_percent": 0, "nitrogen": 17}, "nominal_atomic_percent": {"B": 9.16, "N": 10.77, "O": 52.58, "Si": 24.19, "Zr": 3.3}, "method": "One cell of this glass, which learned potentials quenched from the melt and DFT then relaxed. One cell's values scatter about the glass's. Springs kept the hot anions from pairing. So fast a quench leaves more disorder than a real glass has, and the composition may really crystallise or unmix. VASP then calculated the cells in r²SCAN+rVV10 at one k-point, without spin. A cell counts as relaxed if no force is over 0.15 eV/Å. A learned potential proposes how the ions follow a strain or a field, and directions in which it slides are pinned. That can leave one cell's modulus a fifth too high. The moduli are Voigt's averages, an upper bound. Neighbours are counted within 1.32 times the cation's usual distance to its three nearest anions, and their means are over the cations. The mean bond length averages each kind of bond's median. The formation energy is from the elements' crystals and molecules, whose runs had their own cutoff and k-meshes, with no correction. The electrons' responses are plain r²SCAN's. The spectrum is of independent electrons on a finer mesh, with the empty bands raised by HSE06's shift. Tauc's line is fitted where α is 30,000 to 200,000 per cm, and no gap is given where it ends well below the cells' lowest transitions. The index is at 633 nm, from ε∞ in a finite field, with that spectrum's dispersion.", "check_against_measurements": {"summary": "Against measurements on dense films and bulk glasses of oxides and oxynitrides, this method's mean error, and its root-mean-square error in a change, were: density 1% low and 5% (45 cases); Young's modulus 18% low and 21% (29 cases); index 1% high and 3% (34 cases); dielectric constant κ 3% low and 37% (76 cases); Tauc gap 13% low and 23% (31 cases, and 1 with no value). Over amorphous materials of all sorts, they were 1% high and 2% for 50 bond lengths, and 1% high and 13% for 53 coordination numbers. No formation energy or thermal conductivity was compared.", "properties": {"density": {"bar": "met", "least_change_taken_as_resolved": "12%"}, "Young's modulus": {"bar": "missed, with an error in a change of 21% (23% among films), against a bar of 11% and 64% for predicting no change", "least_change_taken_as_resolved": "26%"}, "refractive index": {"bar": "missed, with an error in a change of 4.1% among films, against a bar of 3.5% and 19% for predicting no change", "least_change_taken_as_resolved": "7%"}, "dielectric constant κ": {"bar": "missed, with an error in a change of 37% (45% among films), against a bar of 15% and 90% for predicting no change", "least_change_taken_as_resolved": "57%"}, "Tauc gap": {"bar": "missed, with an error in a change of 23%, against a bar of 9% and 39% for predicting no change", "least_change_taken_as_resolved": "26%"}, "mean bond length": {"bar": "missed, with an error in a change of 2.7% among films, against a bar of 2% and 22% for predicting no change", "least_change_taken_as_resolved": "4%"}, "mean coordination number": {"bar": "missed, with an error in a change of 13% (15% among films), against a bar of 10% and 69% for predicting no change", "least_change_taken_as_resolved": "17%"}}}, "caution": "Some of these results are doubtful; see the notes after them.", "atoms_in_the_cell": {"B": 9, "N": 11, "O": 53, "Si": 24, "Zr": 4}, "density_g_per_cm3": 2.518, "youngs_modulus_gpa": 65.17, "mean_coordination": 3.73, "mean_bond_length_angstrom": 1.64, "formation_energy_ev_per_atom": -2.557, "bulk_modulus_gpa": 38.267, "shear_modulus_gpa": 26.793, "failures": [], "structure_from_the_learned_potential": {"cubic_cell_side_angstrom": 11.234, "positions_angstrom": {"B": [[8.839, 4.799, 3.098], [4.7, 9.062, 4.935], [11.066, 7.722, 3.506], [11.011, 1.753, 3.099], [7.504, 4.652, 5.122], [6.643, 5.61, 3.115], [5.966, 10.263, 9.806], [10.851, 7.736, 1.001], [2.678, 10.613, 1.167]], "N": [[4.707, 9.109, 6.388], [4.376, 4.855, 7.442], [5.715, 10.623, 2.608], [8.791, 4.37, 4.489], [8.022, 5.946, 2.623], [0.327, 7.366, 2.208], [0.548, 1.717, 2.081], [6.047, 10.69, 8.381], [9.522, 3.094, 6.654], [10.253, 1.768, 4.256], [2.975, 0.388, 2.167]], "O": [[0.074, 10.452, 4.776], [3.07, 7.664, 10.992], [7.5, 8.99, 6.588], [2.848, 2.683, 0.871], [6.957, 9.535, 10.433], [0.698, 7.93, 4.533], [10.684, 8.725, 6.712], [2.487, 2.83, 3.576], [2.357, 10.745, 11.068], [2.817, 9.355, 1.691], [5.139, 8.143, 1.504], [8.507, 3.951, 8.93], [2.046, 3.87, 9.546], [0.302, 7.961, 11.071], [6.793, 1.855, 3.769], [6.911, 6.785, 10.727], [9.537, 3.997, 2.25], [2.832, 5.074, 5.096], [5.641, 5.461, 2.259], [3.406, 1.064, 9.289], [3.003, 7.18, 6.981], [3.037, 6.827, 2.279], [9.485, 7.815, 1.047], [8.676, 7.996, 9.137], [10.895, 4.59, 9.021], [0.37, 3.884, 5.007], [5.709, 2.431, 7.987], [5.19, 3.09, 5.495], [7.536, 8.697, 2.417], [7.17, 4.297, 6.505], [4.816, 10.446, 10.495], [9.972, 3.161, 11.102], [7.993, 1.245, 8.081], [1.95, 9.465, 6.344], [8.754, 10.823, 4.19], [10.33, 1.944, 8.861], [9.079, 5.894, 7.038], [7.523, 3.679, 0.6], [1.476, 5.748, 0.481], [4.343, 1.008, 4.32], [1.61, 4.98, 7.218], [9.921, 0.42, 6.568], [1.436, 6.507, 9.214], [5.649, 8.386, 4.188], [6.519, 5.276, 4.454], [6.308, 0.754, 6.08], [6.095, 8.042, 8.537], [3.126, 9.577, 8.63], [8.626, 1.505, 1.538], [4.928, 4.165, 10.613], [9.697, 7.841, 3.691], [1.255, 4.978, 2.979], [3.748, 9.75, 4.211]], "Si": [[3.55, 7.993, 1.284], [10.096, 3.307, 5.075], [1.565, 6.193, 2.039], [8.667, 7.538, 2.438], [4.15, 11.04, 3.269], [10.037, 0.188, 4.965], [3.066, 5.544, 6.682], [8.911, 3.028, 1.068], [3.368, 10.762, 9.764], [5.95, 8.946, 2.666], [0.566, 9.141, 5.621], [5.652, 1.682, 4.91], [1.205, 4.964, 8.75], [2.218, 1.962, 2.18], [1.592, 7.021, 10.702], [6.455, 0.968, 7.685], [7.186, 8.044, 9.784], [6.096, 9.224, 7.384], [9.456, 1.616, 7.534], [8.651, 4.392, 7.373], [3.174, 8.793, 7.161], [1.808, 4.154, 4.246], [9.965, 3.387, 9.536], [5.39, 3.713, 6.971]], "Zr": [[9.022, 7.887, 7.234], [7.593, 0.372, 2.803], [3.482, 2.859, 10.271], [6.255, 5.13, 0.362]]}}, "structure_relaxed_by_dft": {"cubic_cell_side_angstrom": 11.214, "positions_angstrom": {"B": [[8.794, 4.822, 3.137], [4.702, 9.015, 4.908], [11.074, 7.712, 3.473], [10.974, 1.741, 3.104], [7.445, 4.67, 5.158], [6.601, 5.666, 3.164], [5.954, 10.222, 9.781], [10.847, 7.716, 0.973], [2.671, 10.594, 1.153]], "N": [[4.716, 9.062, 6.36], [4.332, 4.812, 7.443], [5.692, 10.616, 2.598], [8.712, 4.355, 4.512], [7.991, 5.98, 2.668], [0.349, 7.346, 2.176], [0.501, 1.718, 2.059], [6.048, 10.629, 8.356], [9.471, 3.08, 6.656], [10.214, 1.757, 4.263], [2.935, 0.379, 2.17]], "O": [[0.081, 10.444, 4.763], [3.107, 7.644, 10.927], [7.508, 8.962, 6.529], [2.82, 2.678, 0.88], [6.926, 9.472, 10.417], [0.734, 7.926, 4.498], [10.694, 8.7, 6.684], [2.437, 2.796, 3.592], [2.344, 10.729, 11.034], [2.863, 9.335, 1.659], [5.18, 8.125, 1.447], [8.463, 3.945, 8.945], [1.99, 3.854, 9.527], [0.327, 7.951, 11.025], [6.794, 1.82, 3.747], [6.952, 6.737, 10.702], [9.517, 4.029, 2.296], [2.815, 5.053, 5.08], [5.612, 5.492, 2.292], [3.392, 1.072, 9.251], [2.994, 7.159, 6.949], [3.07, 6.814, 2.239], [9.48, 7.805, 1.028], [8.708, 7.995, 9.117], [10.839, 4.627, 9.002], [0.317, 3.913, 4.971], [5.694, 2.398, 7.979], [5.206, 3.07, 5.484], [7.549, 8.732, 2.399], [7.115, 4.296, 6.542], [4.814, 10.46, 10.478], [9.961, 3.227, 11.12], [7.975, 1.227, 8.103], [1.97, 9.462, 6.324], [8.718, 10.782, 4.229], [10.31, 1.966, 8.88], [9.028, 5.877, 7.027], [7.501, 3.688, 0.662], [1.504, 5.739, 0.448], [4.329, 0.99, 4.326], [1.575, 4.967, 7.183], [9.916, 0.415, 6.591], [1.453, 6.502, 9.164], [5.649, 8.348, 4.141], [6.477, 5.339, 4.51], [6.321, 0.732, 6.064], [6.138, 7.978, 8.49], [3.145, 9.547, 8.614], [8.643, 1.521, 1.561], [4.906, 4.148, 10.613], [9.707, 7.852, 3.664], [1.28, 4.969, 2.947], [3.74, 9.708, 4.195]], "Si": [[3.588, 7.975, 1.242], [10.035, 3.306, 5.068], [1.595, 6.182, 2.011], [8.66, 7.547, 2.424], [4.122, 11.011, 3.262], [10.008, 0.183, 4.984], [3.047, 5.52, 6.661], [8.909, 3.056, 1.111], [3.36, 10.748, 9.738], [5.95, 8.943, 2.629], [0.593, 9.13, 5.592], [5.654, 1.657, 4.894], [1.178, 4.962, 8.717], [2.171, 1.948, 2.183], [1.619, 7.016, 10.65], [6.443, 0.94, 7.675], [7.211, 7.999, 9.755], [6.111, 9.175, 7.345], [9.436, 1.611, 7.555], [8.607, 4.376, 7.385], [3.186, 8.769, 7.14], [1.777, 4.144, 4.235], [9.935, 3.412, 9.549], [5.367, 3.683, 6.97]], "Zr": [[9.022, 7.872, 7.206], [7.603, 0.339, 2.786], [3.446, 2.857, 10.254], [6.225, 5.129, 0.397]]}}, "notes_on_the_results": {"known_limit": "Over the 6 cells of amorphous Si₆₆B₂₅Zr₉ oxynitride with 17% N, 5 of the 55 B atoms have only two neighbours. The learned potential's fast quench often leaves such atoms, so boron's coordination here, and the properties that depend on it, needn't be a real glass's."}, "run_times": ["melt and quench on the learned potential PET-MAD-S 1.6 (with VASP's single points, to correct its pressure), 6 runs (98 to 101 atoms): 3,275 to 4,427 s each on 4 vCPUs (Intel Xeon).", "r²SCAN+rVV10 relaxation in VASP, 6 runs (98 to 101 atoms): 229 to 581 s each on 16 vCPUs (AMD EPYC, Intel Xeon).", "r²SCAN response to a field in VASP, 4 runs (98 to 101 atoms): 1,286 to 1,921 s each on 16 vCPUs (AMD EPYC).", "r²SCAN+rVV10 force constants in VASP, 4 runs (98 to 101 atoms): 516 to 944 s each on 16 vCPUs (AMD EPYC).", "r²SCAN+rVV10 elastic constants in VASP, 6 runs (98 to 101 atoms): 660 to 1,327 s each on 16 vCPUs (AMD EPYC, Intel Xeon).", "HSE06 levels in VASP, 4 runs (98 to 101 atoms): 105 to 268 s each on 16 vCPUs (AMD EPYC, Intel Xeon).", "r²SCAN optical spectrum in VASP, 4 runs (98 to 101 atoms): 507 to 776 s each on 16 vCPUs (AMD EPYC, Intel Xeon).", "r²SCAN response to a field in VASP (again, by damped steps, as the Born charges had missed their sum rule), 2 runs (98 to 101 atoms): 1,745 to 2,702 s each on 16 vCPUs (AMD EPYC)."]}